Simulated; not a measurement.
{"formula": "Tl3La2TbS6", "space_group": "C2/m", "property": "orbital make-up of the electronic states", "method": {"name": "r²SCAN+rVV10, with Löwdin's projections of the states", "program": "our DFT code", "known_error": "In our tests on 61 crystals, our DFT code and VASP agreed within 0.05 eV on a centre and 1 point on a share nine times in ten, but another choice of orbitals often changes a share by 10 to 60% of itself, and typically moves a centre by 0.1 eV, or by 0.3 for an early metal's d and 0.7 for a metal's p."}, "notes": ["Our DFT code projects the states on free atoms' orbitals, made orthogonal by Löwdin's method, and our own script averages over energy, so counts and shares are approximate.", "A shell's centre is the mean energy of the middle 80% of its filled states, over all its element's atoms, and its marks are the means around their 10% and 90% points. Its count includes its share of the bonds, so a formally empty shell has one too.", "Energies are from the valence-band top, and states are counted down to −12 eV, or −17 for Tl 6s, Tl 6p, La 5d, Tb 5d and S 3p. A shell may have gaps between its marks, so its centre is a mean and needn't be a level. Weight in a distant band can pull a mark far out, and the centre too.", "The shares of the highest filled and the lowest empty state are means over any states that are degenerate with them. Those within 0.3 eV can differ, since a flatter band nearby can outweigh that state.", "The rest of the states lies in shells that aren't named, such as most elements' outer s, or in no orbital, as between the atoms. Most metals' empty p shells aren't projected on, so their neighbours' counts and shares take in part of that weight.", "The d shells of La and Tb are wide enough to take in part of the neighbours' states, so their weight in the filled states can be too high.", "The f shell of La is empty in the free atom, so its count is mixed in from other states, and its weight in the filled states depends much on the projection.", "r²SCAN puts the empty f levels of La too low, so their share of the lowest empty states can be too high.", "These states are calculated without spin–orbit coupling, which would split Tl 6p.", "The remaining notes are on the crystal's structure and ground state.", "Tb is calculated as trivalent, with its 4f electrons held in the core, so their moment and levels are left out. Its PAW file is pslibrary's, regenerated with an added f projector that was set by agreement with VASP.", "The gap in r²SCAN+rVV10 is usually too narrow, but the 4f levels that are left out, above all Pr's and Tb's, can really lie inside a wide gap, and make the real one narrower still.", "The ground state's values with spin–orbit coupling are our DFT code's without it, plus the changes that VASP finds in r²SCAN, since our DFT code can't add it with our PAW files that hold 4f electrons in the core."], "structure": {"cell": {"a": 7.228, "b": 12.51, "c": 7.772, "beta": 108.01}, "sites": [["Tl", "2a", 0, 0, 0], ["Tl", "4g", 0, 0.3326, 0], ["La", "4h", 0, 0.1666, 0.5], ["Tb", "2d", 0, 0.5, 0.5], ["S", "4i", 0.2486, 0, 0.7083], ["S", "8j", 0.2288, 0.3396, 0.7046]], "relaxed_in": "r²SCAN+rVV10", "starting_structure": "a calculated one from the Alexandria database"}, "values": {"filled_shells": {"Tl 6s": {"electrons_per_atom": 1.9, "centre_eV": -4.34, "lower_mark_eV": -5.7, "upper_mark_eV": -1.0}, "Tl 6p": {"electrons_per_atom": 0.9, "centre_eV": null, "lower_mark_eV": null, "upper_mark_eV": -1.8}, "La 5d": {"electrons_per_atom": 1.7, "centre_eV": null, "lower_mark_eV": null, "upper_mark_eV": -1.4}, "La 4f": {"electrons_per_atom": 0.2, "centre_eV": -1.72, "lower_mark_eV": -4.7, "upper_mark_eV": -0.8}, "Tb 5d": {"electrons_per_atom": 1.8, "centre_eV": null, "lower_mark_eV": null, "upper_mark_eV": -1.4}, "S 3p": {"electrons_per_atom": 4.7, "centre_eV": -2.23, "lower_mark_eV": -3.8, "upper_mark_eV": -1.2}}, "shares_within_0.3_eV_of_the_valence_band_top_percent": {"S 3p": 70, "Tl 6s": 20, "La 4f": 5, "La 5d": 1, "Tl 6p": 1, "Tb 5d": 1, "the rest": 2}, "shares_within_0.3_eV_of_the_conduction_band_bottom_percent": {"La 5d": 41, "Tl 6p": 17, "Tb 5d": 13, "S 3p": 11, "La 4f": 8, "the rest": 10}, "shares_of_the_highest_filled_state_percent": {"S 3p": 71, "Tl 6s": 21, "La 4f": 6, "the rest": 2}, "shares_of_the_lowest_empty_state_percent": {"La 5d": 49, "Tl 6p": 17, "Tb 5d": 7, "S 3p": 7, "La 4f": 6, "Tl 6s": 1, "the rest": 13}}, "ground_state": {"method": "r²SCAN+rVV10", "program": "our DFT code", "energy_above_hull_meV_per_atom": 13, "magnetic_order_without_4f_moments": "none"}, "notes_on_the_results": {"notes": ["Part of Tl 6p lies far down, among the s bands, which pull its lower mark down to −12.1 eV, and can pull its centre too, which comes out at −4.41 eV, so neither is given as a value.", "Part of La 5d lies far down, among the s bands, which pull its lower mark down to −12.0 eV, and can pull its centre too, which comes out at −3.67 eV, so neither is given as a value.", "Part of Tb 5d lies far down, among the s bands, which pull its lower mark down to −11.9 eV, and can pull its centre too, which comes out at −3.60 eV, so neither is given as a value."]}, "run_times": {"this_property": ["Our DFT code, r²SCAN+rVV10 single point with density of states (12 atoms, 4×4×4 k-mesh, 648-point k-mesh for the density of states): 21 s on 16 vCPUs (AMD EPYC)."]}}